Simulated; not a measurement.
{"material": "amorphous Si₀.₆Ti₀.₄O₂ on Si", "family": "amorphous insulators on silicon, germanium and other cubic channels", "design": {"channel": "Si", "host": "Si", "guest": "Ti", "share": 0.4, "nitrogen": 0}, "what": "band alignment of amorphous Si₀.₆Ti₀.₄O₂ and Si(001), as the mean of 10 stacks", "method": "A stack is periodic, with two abrupt interfaces on Si(001), and has no native oxide, interlayer, hydrogen or fixed charge. The insulator has just enough extra anions to take the electrons of the faces' cut bonds. The insulator was melted and quenched between the faces by the learned potential PET-MAD, with every mass set to 25 u, under restraints that keep the channel whole, its back bonds free of anions, the anions apart and the film unpolarised. Then r²SCAN relaxed it for up to about eight steps at one k-point, with the channel's inner planes held, and lined up the two sides by the potentials at their atoms. The insulator's edges are medians over 6 cells of the glass alone, which PET-MAD quenched and r²SCAN relaxed. They are from PBE0 with 1/ε∞ of exact exchange, in one snapshot of PET-MAD's zero-point and 300 K vibrations. The channel's edges are HSE06's at r²SCAN's lattice, with the valence edge raised as spin–orbit coupling raises r²SCAN's. The code is our DFT code, but for the channel's lattice and spin–orbit shift and the glass's ε∞, which are VASP's. The optical permittivity is from r²SCAN in VASP.", "check_against_measurements": {"summary": "This method failed its check, against internal photoemission from one group on 12 channels and photoemission from seven groups on silicon. Between channels, a change in the insulator's conduction edge over the channel's valence edge was 0.68 eV off (root mean square), where 0.5 was allowed and predicting no change gives 0.70. A change of insulator was 0.69 eV off for electrons, against 0.64, and 0.87 for holes, against 0.92. Without silica, both were about twice as far off as predicting no change. Against internal photoemission, the conduction edges of insulators other than silica lay 0.5 eV too low on silicon, on average, and 0.5 eV too high on germanium. Barriers for holes were 0.7 eV too high on average, and Al₂O₃'s and HfO₂'s on silicon 0.9 to 2.3 eV too high. Nine of the alloy channels weren't compared, SiGe among them. The channel's gap, which the barrier for electrons subtracts, is unchecked, as are the density, the permittivity and the bonds.", "properties": {}}, "caveats": ["The potential feels no long-range field, and it sets where the ions near the interface end up, and so the interface's dipole. Melting eight pairs again in r²SCAN moved their mean barriers by up to 0.7 eV, and the standard errors leave that out.", "A stack has a gap if r²SCAN gives it over 0.3 eV at its one k-point. The others are averaged in, and the mean is unsound if they are the majority.", "By our own rule, a cell is partly crystallised if its cations' strongest Bragg peak is over half a perfect crystal's. Glassy ones have 0.15 to 0.4 of it, and some lie between.", "The hybrid's gaps of these glasses can miss those of real films by about 2 eV either way. Silica's is 9.9 eV against a measured 8.9 (Afanas'ev and Stesmans, 2000)."], "against_photoemission": "This very pair wasn't compared. In the check's Si₀.₆Hf₀.₄O₂ on Si, the insulator's conduction edge over the channel's valence edge is 0.28 eV above one group's measured value, and the barrier for holes is 1.22 eV above one group's measured value. In the check's SiO₂ on Si, the insulator's conduction edge over the channel's valence edge is 0.11 eV below the median of 3 series of measurements (whose values span 0.2 eV), and the barrier for holes is 1.13 eV above the median of 5 series of measurements (whose values span 0.5 eV). This design may miss by another amount.", "percent_of_stacks_with_a_gap": 40.0, "channel_gap_ev": 1.117, "values": {"electron_barrier_ev": null, "hole_barrier_ev": null, "insulator_gap_ev": 7.066, "density_g_cm3": 2.41, "optical_permittivity": 2.713}, "standard_errors_of_sampling": {"electron_barrier_ev": 0.213, "hole_barrier_ev": 0.201, "insulator_gap_ev": 0.248, "density_g_cm3": 0.04, "optical_permittivity": 0.055}, "standard_deviation_between_stacks_ev": 0.495, "with_the_glass_edges_from": {"r2scan": {"electron_barrier_ev": null, "hole_barrier_ev": null}, "hse06": {"electron_barrier_ev": null, "hole_barrier_ev": null}, "dielectric_dependent_pbe0_at_rest": {"electron_barrier_ev": null, "hole_barrier_ev": null}}, "partly_crystallised_but_counted_with_the_rest": {"stacks": "0 of 10", "cells_of_the_glass": "0 of 6"}, "definitions": "The barrier for holes is the channel's valence edge less the insulator's, and that for electrons is the insulator's conduction edge less the channel's. By our own rule, the glass's valence edge passes over one filled level for every 20 anions, which in oxides usually puts it 0.2 to 0.7 eV under the highest, and with nitrogen can put it further. Its conduction edge passes over up to as many empty levels that are spread over fewer than ten atoms.", "notes_on_the_results": {"why_null": "Most of this design's stacks have no gap, so charge can cross their interfaces and pin the line-up. The mean barriers are left null, as are those of each stack with no gap."}, "run_times": ["r²SCAN and HSE06 on the channel's crystal in our DFT code (8 atoms): 26 s on 16 vCPUs (Intel Xeon).", "melt, quench and vibrations of the glass with PET-MAD, 6 runs (111 atoms): 844 to 1,694 s each on 4 vCPUs (AMD EPYC, Intel Xeon).", "r²SCAN relaxation of the glass in our DFT code, 6 runs (111 atoms): 128 to 650 s each on 16 vCPUs (AMD EPYC).", "levels of the glass in our DFT code, once with HSE06 and twice with dielectric-dependent PBE0, 6 runs (111 atoms): 292 to 588 s each on 16 vCPUs (AMD EPYC, Intel Xeon).", "melt and quench of the insulator on the channel with PET-MAD, 10 runs (224 atoms): 912 to 1,207 s each on 16 vCPUs (AMD EPYC, Intel Xeon).", "r²SCAN relaxation of the stack in our DFT code, 10 runs (224 atoms): 100 to 303 s each on 16 vCPUs (AMD EPYC, Intel Xeon)."]}